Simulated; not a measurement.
{"formula": "MnPaBr6", "space_group": "R-3", "property": "electric field gradients and quadrupole couplings", "method": {"name": "r²SCAN+U+rVV10 (U = 1.7 eV on Mn)", "program": "dft", "known_error": "In our tests on 74 crystals, none a known magnet or with a U, 83 quadrupole couplings lay typically 10% from the measured ones, but small ones can be far off, and in four salts with nearly degenerate d orbitals Fe's Mössbauer splittings were mostly 1.6 to 3 times too large."}, "notes": ["The gradients are for atoms at rest. Vzz is the tensor's principal value of largest size. A coupling is the size of eQVzz/h, for the isotope's tabulated quadrupole moment Q (Stone, IAEA, INDC(NDS)-0833, 2021).", "Spin–orbit coupling is left out, which can move the gradients at and beside Pa. In our tests it moved some heavy elements' by next to nothing, and Bi's in Bi₂Se₃ by over half.", "The gradients are those of the magnetic state, whose order, uneven filling of the orbitals or slight distortion can give a site a gradient or an asymmetry that the structure's symmetry forbids. Where it makes a site's atoms differ, the largest is given. An NQR line leaves out the hyperfine field of that order, which would split it.", "The remaining notes are on the crystal's structure and ground state.", "Few compounds of Pa have been made, so a missing competing phase is likelier than usual.", "A partly filled 5f shell has several states in r²SCAN, and a calculation can end in one that is up to 0.1 eV per atom above the lowest, with another gap and another ranking of the magnetic orders.", "r²SCAN puts the filled 5f levels of protactinium too high and the empty ones too low, so the real gap may be much wider than r²SCAN's, as it was by 1.5 to 2 eV in our tests of three dioxides.", "With spin–orbit coupling a gap in r²SCAN+U+rVV10 is usually too narrow, so it needn't be nearer the real one than the gap without.", "r²SCAN+U+rVV10 can choose the wrong magnetic order, or give one to a crystal that really has none."], "caution": "The crystal's structure or ground state is in some doubt; see the notes after the results.", "values": {"sites": {"Mn": {"Vzz_1e21_V_per_m2": -0.108, "asymmetry": 0.0, "isotope": "55Mn", "quadrupole_coupling_size_MHz": 0.86, "highest_NQR_line_MHz": 0.258}, "Pa": {"Vzz_1e21_V_per_m2": null}, "Br": {"Vzz_1e21_V_per_m2": 16.1, "asymmetry": 0.39, "Vzz_axis": "at 19° to its shortest bond (to Mn)", "isotope": "79Br", "quadrupole_coupling_size_MHz": 120, "highest_NQR_line_MHz": 61.5}}}, "structure": {"cell": {"a": 6.743, "c": 18.872}, "sites": [["Mn", "3a", 0, 0, 0], ["Pa", "3b", 0, 0, 0.5], ["Br", "18f", 0.0082, 0.3358, 0.7477]], "relaxed_in": "r²SCAN+U+rVV10 (U = 1.7 eV on Mn)", "starting_structure": "a calculated one from the Alexandria database"}, "ground_state": {"method": "r²SCAN+U+rVV10", "program": "dft", "energy_above_hull_meV_per_atom": 36, "magnetic_order": "ferromagnetic"}, "notes_on_the_results": {"notes": ["In 10²¹ V/m², Vzz comes out as −3.25 (asymmetry 0.00) at Pa. That isn't given as a value, since the f shell may be partly filled, and this calculation can't be relied on for which of its orbitals are filled.", "By Löwdin's projections, Br's p orbital along the axis of Vzz holds 1.71 electrons, and the two across it 1.83 each on average. These counts move charge from anions to cations, so they compare only between sites with like neighbours, and to about 0.03 electron. In our tests an imbalance of under 0.2 electron followed the gradient poorly.", "The remaining notes are on the crystal's structure and ground state.", "The ground state's moments on protactinium are the spins alone, without the orbital moments that spin–orbit coupling brings. The real moments on protactinium, and their order, may be quite different, or they may vanish."]}, "run_times": {"this_property": ["r²SCAN+U+rVV10 single point with electric field gradients (8 atoms, 200 k-points, spin-polarised): 29 s on 16 vCPUs (Intel Xeon).", "r²SCAN+U+rVV10 single point (8 atoms, 200 k-points, spin-polarised): 31 s on 16 vCPUs (Intel Xeon).", "Together these used 16 vCPU-minutes."]}}